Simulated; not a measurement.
{"formula": "Ti2AlB6", "space_group": "P6/mmm", "property": "relaxed structure and formation energy", "method": {"name": "r²SCAN", "program": "dft", "known_error": "On alloys and other crystals with few anions or none in our tests, it missed measured formation enthalpies by 0.05 eV per atom and volumes by 1.5% on average. Its competing phases and elements may have used any of our builds. Put on one zero, their energies agreed within 0.13 meV per atom in nine of ten, but about one magnetic run in fifty ended in another state."}, "notes": ["A learned potential took the relaxation's first steps, and DFT finished it. No distortion of lower symmetry was looked for, except any that an order of spins or orbitals brings, so the crystal may be unstable against one.", "The hull is built from a list of measured and predicted phases of these elements, in the same method. Most of those were relaxed by a learned potential and then loosely by DFT, which in a few left the potential's cell as it was.", "In our tests the cohesive energies of 22 transition metals missed by 0.4 eV per atom on average, and a compound carries its elements' errors in proportion.", "The states at the Fermi level are averaged over about 0.1 eV.", "A label such as B1 counts that element's sites, in the structure's order.", "The formation energy is relative to ω-Ti (lower in r²SCAN than its usual form), fcc Al and α-rhombohedral B."], "values": {"formation_energy_eV_per_atom": -0.724, "energy_above_hull_meV_per_atom": 41, "cohesive_energy_eV_per_atom": 6.29, "band_gap_eV": 0.0, "states_at_fermi_level_per_eV_per_atom": 0.16, "unenhanced_sommerfeld_coefficient_mJ_per_K2_per_mol_of_atoms": 0.39, "density_g_per_cm3": 4.07, "volume_Å3_per_atom": 8.51, "magnetic_order": "none", "dimensions_of_bonding": 3, "is_polar": false, "nearest_neighbours_Å": {"B–B": 1.73, "Ti–B": 2.35, "Al–B": 2.37}, "neighbours": {"Ti": "12 B (6 at 2.35 and 6 at 2.42 Å) and 7 Ti (6 at 3.00 and 1 at 3.17 Å)", "Al": "12 B at 2.37 Å", "B1": "3 B at 1.73 Å and 6 Ti at 2.35 Å", "B2": "3 B at 1.73 Å, 3 Al at 2.37 Å and 3 Ti at 2.42 Å"}, "shortest_distances_of_other_pairs_Å": {"Al–Al": 3.0, "Ti–Al": 3.31}, "lowest_mixture_of_other_formulas": [{"formula": "TiB2", "space_group": "P6/mmm", "share_of_atoms": 0.667, "formation_energy_eV_per_atom": -1.115, "structure_is_from": "the Materials Project"}, {"formula": "Al23B50", "space_group": "P-1", "share_of_atoms": 0.324, "formation_energy_eV_per_atom": -0.065, "structure_is_from": "the Materials Project"}, {"formula": "Al", "share_of_atoms": 0.009}], "energy_above_that_mixture_meV_per_atom": 41}, "structure": {"cell": {"a": 3.004, "c": 9.802}, "sites": [["Ti", "2e", 0, 0, 0.3381], ["Al", "1a", 0, 0, 0], ["B", "2d", "1/3", "2/3", 0.5], ["B", "4h", "1/3", "2/3", 0.1655]], "relaxed_in": "r²SCAN", "before_relaxation": {"source": "a calculated one, made by putting other elements into a structure from the Materials Project or the Crystallography Open Database and relaxing it with the learned potential PET-OMat", "space_group": "P6/mmm", "cell": {"a": 3.017, "c": 9.762}, "sites": [["Ti", "2e", 0, 0, 0.3351], ["Al", "1a", 0, 0, 0], ["B", "2d", "1/3", "2/3", 0.5], ["B", "4h", "1/3", "2/3", 0.1647]]}}, "notes_on_the_results": {"notes": ["Another structure of this formula, one from Alexandria in space group P6/mmm too but with its atoms arranged differently, lies 5 meV per atom below the crystal. That structure has a formation energy of −0.729 eV per atom and 8.4 Å³ per atom, and is listed with 9 atoms in its primitive cell. On its own mesh of k-points, that structure's gap is zero in r²SCAN.", "No moments survive from a start with parallel spins."]}, "run_times": {"relaxation_and_ground_state": ["r²SCAN single point, 4 runs (9 atoms): from 5 s (192 k-points, spin-polarised) to 12 s (576 k-points, spin-polarised, light settings) on 4 vCPUs (Intel Xeon), summing to 34 s.", "r²SCAN relaxation (9 atoms, 576 k-points, 6 steps): 10 s on 4 vCPUs (Intel Xeon 6975P-C).", "r²SCAN single point with band energies (9 atoms, 676 k-points, bands at 226 k-points): 11 s on 4 vCPUs (Intel Xeon 6975P-C).", "Together these used 3.7 vCPU-minutes."]}}